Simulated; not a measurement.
{"formula": "PtAu5", "space_group": "Cmmm", "property": "optical response and colour of a metal", "method": {"name": "r²SCAN", "program": "dft", "known_error": "In our tests on 21 metals, its reflectance near 633 nm missed the measured one by 4 percentage points in the median, but by 19 to 28 in copper, TiN and AuAl₂, and in an earlier test by 38 in VN."}, "notes": ["The spectrum is that of independent particles, without local fields or spin–orbit coupling. The free electrons' damping isn't calculated, but taken as 0.1 eV. The transitions between bands are smeared by 0.1 eV, and their lifetimes, which would smooth peaks and dips, are left out.", "A reflectance is a flat surface's at normal incidence, and the colour is that of its mirror reflection in daylight. They and ε are means over polarisations. The film is free-standing and has that mean ε, and the sunlight is AM1.5G. The sphere is far smaller than the wavelength, and a value for a range is a mean over photon energy.", "r²SCAN puts the filled d bands of Au too high, so any transitions from them begin too low, in a true metal by some tenths of an eV.", "The lowest plasmon is taken as the first energy at which ε₁ rises through zero with an ε₂ under 2, or under 5 if that zero is sharp. The strongest peak of energy loss can lie far higher. Over 8 eV ε₁ often grazes zero, so the plasmon can be many eV wide, and another zero could have counted. Its energy hasn't been tested against measurement."], "values": {"unscreened_plasma_energy_of_free_electrons_eV": 6.88, "least_unscreened_plasma_energy_over_polarisations_eV": 6.53, "polarisation_of_plasmon_and_onset": "none, as they are those of the mean ε", "lowest_plasmon_eV": 23.64, "interband_onset_eV": null, "reflectance_percent": {"450 nm": 54, "550 nm": 59, "633 nm": 63, "650 nm": 64}, "permittivity_at_633_nm": {"ε1": -8.8, "ε2": 15}, "interband_ε2": {"0.5 eV": 26, "0.75 eV": 55, "1 eV": 22, "1.25 eV": 16, "1.5 eV": 16, "2 eV": 14, "3 eV": 9.3, "5 eV": 5.1}, "plasmonic_quality_−ε1/ε2_at_633_nm": 0.58, "colour_CIELAB": {"L*": 82, "a*": 1, "b*": 5, "C*": 5}, "sunlight_absorbed_by_an_opaque_piece_percent": 31, "daylight_through_a_10_nm_film_percent": 30, "width_of_hyperbolic_range_eV": 0.0, "absorption_of_a_small_sphere_in_water_um2_per_um3": {"400 to 700 nm": 22, "700 to 1350 nm": 4.7}, "mean_interband_ε2_from_800_to_2500_nm": 27}, "structure": {"cell": {"a": 4.166, "b": 12.036, "c": 4.094}, "sites": [["Pt", "2a", 0, 0, 0], ["Au", "2c", 0.5, 0, 0.5], ["Au", "4i", 0, 0.3342, 0], ["Au", "4j", 0, 0.1645, 0.5]], "relaxed_in": "r²SCAN", "starting_structure": "a calculated one from the Alexandria database"}, "ground_state": {"method": "r²SCAN", "program": "dft", "energy_above_hull_meV_per_atom": 13, "magnetic_order": "none"}, "notes_on_the_results": {"notes": ["The free electrons' plasma energy is 6.88 eV (6.5 along a, 7.0 along b and 7.1 along c). The mean ε₁ first rises through zero at 5.13 eV, but with an ε₂ of 5.0 that is too damped to count as a plasmon. The lowest zero that is sharp, or has little loss, is the plasmon at 23.64 eV.", "Up to 8 eV, the mean ε₂ of the transitions between bands has a local peak of 57 at 0.7 eV. It is already over 1 at 0.3 eV, the lowest energy that is looked at, so no onset is given. A clear window, in which it stays under 1 just above the plasmon, is looked for only where the plasmon lies under 5 eV.", "At 633 nm, depending on the polarisation, it reflects 66% along a, 61% along b and 63% along c, a contrast of 5 points.", "The absorption of a small sphere of it in water has no strong, clear peak between 0.5 and 5 eV, but rises to 72 μm² per μm³ by 5 eV. The sphere's plasmon needs ε₁ near −3.5 and a small ε₂.", "From 5.05 eV to 5.19 eV, ε₁ is negative for one polarisation and positive for another. But to count as hyperbolic it has to be larger in size than ε₂ in both, and no such range is 0.05 eV wide. Within that stretch it comes nearest at 5.11 eV, where ε is −0.05 + 5.1i along a, 0.05 + 5.0i along b and −0.05 + 5.1i along c."]}, "run_times": {"this_property": ["r²SCAN single point with independent-particle optics (6 atoms, 576 k-points, 288-point k-mesh for the optics, 94 bands, k·p interpolation between the k-points): 66 s on 4 vCPUs (AMD EPYC)."]}}